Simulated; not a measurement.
{"formula": "V6PtAs", "space_group": "Pm-3", "property": "magnetocrystalline anisotropy and orbital moments", "method": {"name": "r²SCAN with spin–orbit coupling, in the projected form, by second variation, summed by tetrahedra, without the spins' canting", "program": "dft", "known_error": "On 20 ferromagnetic metals in our tests, given their measured structures and orders, it had the measured easy direction for 16 and the anisotropy constant within a factor of two for 10, but another order can reverse its sign. r²SCAN has no unique form for spins that can tilt. On 60 random magnets with small cells, in the DFT code but with smearing, older PAW data and coarser k-meshes, the spin–orbit part in its multicollinear form, which we trust less, differed from the projected form's by a median of 21%, and had the other sign for 6."}, "notes": ["The anisotropy is for 0 K, and includes the dipolar energy. We haven't tested the orbital moments against measurements.", "The remaining notes are on the crystal's structure and ground state.", "r²SCAN can give a metal moments that are too large, or that the real one lacks, and can choose the wrong order."], "caution": "Some of these results are doubtful; see the notes after them.", "structure": {"cell": {"a": 4.764}, "sites": [["V", "6f", 0.2517, 0, 0.5], ["Pt", "1a", 0, 0, 0], ["As", "1b", 0.5, 0.5, 0.5]], "relaxed_in": "r²SCAN", "starting_structure": "a calculated one from the Open Quantum Materials Database"}, "values": {"anisotropy_constant_MJ_per_m3": 0.096, "anisotropy_energy_meV_per_magnetic_atom": 0.032, "easy_axis": "a", "hard_axis": "b", "direction_is_clear_of_the_k_point_error": true, "orbital_moments_μB": {"spins along a": {"V": -0.002}, "spins along c": {"V": -0.005}}}, "ground_state": {"method": "r²SCAN", "program": "dft", "energy_above_hull_meV_per_atom": 46, "magnetic_order": "antiferromagnetic", "kind_of_order_is_decided_in_this_method": false}, "notes_on_the_results": {"notes": ["In the calculated order, spins are opposed in all of the V–V pairs at 2.37 Å and in all at 2.40 Å. The real crystal's pattern can be another.", "Spin–orbit coupling is added to the collinear state by second variation. In r²SCAN the spin moments within atomic spheres are V ±0.72, ±0.32 and ±0.22 μB. The magnetic atoms are taken to be those of V.", "The easiest direction is a. Spins along c cost 0.0324 meV per magnetic atom more, and along b, the hardest, 0.0565. The barrier between the first two is K = 0.096 MJ/m³, to within about 0.025 from the k-points and how they are summed. The order has less symmetry than the crystal, and this is for the domain whose spins are reversed by the shortest step along b and kept by that along a.", "In meV per magnetic atom, the energy along c less that along a is made of +0.0206 from spin–orbit coupling in second variation with smearing, +0.0170 from removing the smearing and −0.0052 from the dipolar fields between the atoms (without a sample's shape). Half the change in each element's spin–orbit energy is V −0.0572, Pt +0.0979, As +0.0008. That splits what two elements cause together equally between them, and would add up to the first part if second order were exact. Here the shares add up to +0.0415, which is far from it, so they are at best a rough guide to which element causes the anisotropy.", "Orbital moments are means over a site's atoms, projected on orthogonalised (Löwdin) atomic orbitals, in second variation, and positive where parallel to the atom's spin.", "The elements' parts add up to far more than the first part, as second order isn't enough, so second variation may be far off a self-consistent result.", "The dipolar part is summed over the spin density of the run without spin–orbit coupling. It leaves out each atom's field on itself, taking an atom to be all the points that lie nearest to it. With touching spheres as the atoms, it would be −0.0060 meV per magnetic atom, in place of −0.0052.", "In its projected form, r²SCAN sees the spin density only along the direction that is being tested, so a tilt of the spins away from that direction has no exchange field. Symmetry lets the spins cant when they lie along some of these directions. The projected form leaves out the energy of that canting, which can exceed the whole anisotropy, and reverse its sign.", "By the DFT code's own check, second variation's spin–orbit part may be off even in sign, through terms of higher order in the coupling or too coarse a k-mesh.", "The finest k-mesh has 5,832 points. The directions' energies are summed on it by tetrahedra, which have no smearing but converge more slowly with the k-mesh. The density, the spin and orbital moments and the elements' shares have a Gaussian smearing of 0.1 eV. The PAW data and the cutoff, of 627 eV, are the defaults of the DFT code.", "The remaining notes are on the crystal's structure and ground state.", "The magnetic order is undecided, since the lowest states are too close to rank with confidence.", "In its magnetic order, a distortion strains the crystal by up to 0.2%, which is averaged out in the structure that is given."]}, "run_times": {"this_property": ["r²SCAN single point (16 atoms, 216 k-points, spin-polarised): 2.0 min on 8 vCPUs (Intel Xeon).", "NumPy and SciPy, dipolar sum over the spin density: 11 s on 8 vCPUs (Intel Xeon).", "r²SCAN single point with force-theorem magnetic anisotropy, continued from the converged state, 2 runs (16 atoms, 216 k-points, spin-polarised): 16 min (1,728-point k-mesh for the non-self-consistent bands) and 30 min (5,832-point k-mesh for the non-self-consistent bands) on 8 vCPUs (Intel Xeon).", "Together these used 6.4 vCPU-hours."]}}